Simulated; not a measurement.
{"formula": "Ba5Au2Sn", "space_group": "I4/mcm", "property": "magnetic moments under pressure", "method": {"name": "r²SCAN, from cells of slightly less and more volume with the shape and atoms relaxed, at 0 K", "program": "dft", "known_error": "In our tests of r²SCAN on three strongly magnetic metals, the net moment's fall with pressure was within 12% of the measured one in two of them, but three times too small in YFe₂, and in 29 crystals whose d ln m/d ln V was 1 or more, another meta-GGA found no magnetic order in half, and typically differed by a factor of two in the rest."}, "notes": ["The values leave out spin–orbit coupling."], "caution": "The crystal's structure or ground state is in some doubt; see the notes after the results.", "structure": {"cell": {"a": 8.943, "c": 15.824}, "sites": [["Ba", "4c", 0, 0, 0], ["Ba", "16l", 0.1698, 0.6698, 0.1411], ["Au", "8h", 0.3782, 0.8782, 0], ["Sn", "4a", 0, 0, 0.25]], "relaxed_in": "r²SCAN", "starting_structure": "a calculated one from the Alexandria database"}, "values": {"log_moment_slope_with_log_volume": 0.16, "hydrostatic_bulk_modulus_GPa": 23.7}, "ground_state": {"method": "r²SCAN", "program": "dft", "energy_above_hull_meV_per_atom": 27, "magnetic_order": "ferromagnetic", "kind_of_order_is_decided_in_this_method": false}, "notes_on_the_results": {"notes": ["With 2% less and more volume (steps of 0.02 in ln V), and the shape and atoms relaxed, in the same magnetic order, the pressure changes by +0.49 and −0.46 GPa, which is a bulk modulus of 23.7 GPa. Each 1% of volume changes a by 0.25% and c by 0.49%.", "The integral of the spin density's size, which is 0.10 μB per atom, changes by −0.54% when squeezed and by +0.09% when stretched, so d ln m/d ln V is 0.16. The net moment changes by −0.016 and +0.016 μB per formula unit.", "The remaining notes are on the crystal's structure and ground state.", "The magnetic order is undecided, since no order with opposed spins was tried. DFT often gives a metal weak moments that the real one lacks, so this one's may not be real."]}, "run_times": {"this_property": ["r²SCAN relaxation in a fixed cell, 5 runs (16 atoms, 144 k-points, spin-polarised): from 31 s (1 step) to 96 s (3 steps) on 16 vCPUs (Intel Xeon), summing to 6.1 min."]}}